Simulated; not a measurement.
{"formula": "Sr3Ag2Bi3", "space_group": "Cmcm", "property": "electric field gradients and quadrupole couplings", "method": {"name": "r²SCAN+rVV10", "program": "dft", "known_error": "In our tests on 74 crystals, 83 quadrupole couplings of various elements lay typically 10% from the measured ones, and within 25% four times in five, though small ones can be far off."}, "notes": ["The gradients are for atoms at rest. Vzz is the tensor's principal value of largest size. A coupling is the size of eQVzz/h, for the isotope's tabulated quadrupole moment Q (Stone, IAEA, INDC(NDS)-0833, 2021, and for Bi arXiv:2503.19488). A site's number counts its element's sites in the structure's order. The gradients are calculated with harder PAW data than usual, which can change the gradients at elements other than Bi by about a tenth.", "Spin–orbit coupling is left out, which can move the gradients at and beside Bi. In our tests it moved some heavy elements' by next to nothing, and Bi's in Bi₂Se₃ by over half."], "caution": "Some of these results are doubtful; see the notes after them.", "structure": {"cell": {"a": 4.825, "b": 12.367, "c": 16.538}, "sites": [["Sr", "4c", 0, 0.1534, 0.25], ["Sr", "8f", 0, 0.4185, 0.1028], ["Ag", "8f", 0, 0.2725, 0.6038], ["Bi", "4c", 0, 0.8615, 0.25], ["Bi", "8f", 0, 0.1265, 0.0463]], "relaxed_in": "r²SCAN+rVV10", "starting_structure": "a calculated one from the Alexandria database"}, "values": {"sites": {"Sr1": {"Vzz_1e21_V_per_m2": -5.09, "asymmetry": 0.41, "isotope": "87Sr", "quadrupole_coupling_size_MHz": 37.5, "highest_NQR_line_MHz": 6.17}, "Sr2": {"Vzz_1e21_V_per_m2": 2.29, "asymmetry": 0.9, "isotope": "87Sr", "quadrupole_coupling_size_MHz": 16.9, "highest_NQR_line_MHz": 2.62}, "Ag": {"Vzz_1e21_V_per_m2": 5.1, "asymmetry": 0.23}, "Bi1": {"Vzz_1e21_V_per_m2": -34.6, "asymmetry": 0.3, "Vzz_axis": "along a", "isotope": "209Bi", "quadrupole_coupling_size_MHz": 353, "highest_NQR_line_MHz": 58.5}, "Bi2": {"Vzz_1e21_V_per_m2": 29.9, "asymmetry": 0.87, "Vzz_axis": "at 61° to its shortest bond (to Ag)", "isotope": "209Bi", "quadrupole_coupling_size_MHz": 305, "highest_NQR_line_MHz": 47.6}}}, "ground_state": {"method": "r²SCAN+rVV10", "program": "dft", "energy_above_hull_meV_per_atom": 66, "magnetic_order": "none"}, "notes_on_the_results": {"notes": ["By Löwdin's projections, Bi1's p orbital along the axis of Vzz holds 1.38 electrons, and the two across it 1.27 each on average; Bi2's p orbital along the axis of Vzz holds 1.17 electrons, and the two across it 1.33 each on average. These counts move charge from anions to cations, so they compare only between sites with like neighbours, and to about 0.03 electron. In our tests an imbalance of under 0.2 electron followed the gradient poorly.", "At Sr1, Sr2 and Ag, a coarser mesh of k-points may change the gradient by up to a quarter, or by 0.04 × 10²¹ V/m² where it is small.", "Where the asymmetry is near 1, Vzz's sign and axis say little."]}, "run_times": {"this_property": ["r²SCAN+rVV10 single point with electric field gradients, 2 runs (16 atoms, 800 eV cutoff): 1.7 min (192 k-points) and 2.8 min (480 k-points) on 16 vCPUs (Intel Xeon).", "r²SCAN+rVV10 single point (16 atoms, 192 k-points): 55 s on 16 vCPUs (Intel Xeon).", "Together these used 86 vCPU-minutes."]}}